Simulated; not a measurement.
{"formula": "Ac2SnBr8", "space_group": "C2/m", "property": "band gap", "method": {"name": "HSE06, without phonons or spin–orbit coupling, but for the values that name the coupling", "program": "dft", "known_error": "In our tests on 31 oxides and halides of Zn, Cd, Ga, In, Ge, Sn or Sb, HSE06's gap was nearly always narrower than the measured one, by 0.55 eV on average."}, "notes": ["The change that spin–orbit coupling makes to the gap is from HSE06 made self-consistent with it.", "Coordinates of k are in the reciprocal axes of the conventional cell."], "structure": {"cell": {"a": 21.587, "b": 4.45, "c": 7.764, "beta": 89.84}, "sites": [["Ac", "4i", 0.3396, 0, 0.6761], ["Sn", "2a", 0, 0, 0], ["Br", "4i", 0.105, 0, 0.5412], ["Br", "4i", 0.139, 0, 0.0309], ["Br", "4i", 0.2667, 0, 0.3105], ["Br", "4i", 0.4847, 0, 0.7496]], "relaxed_in": "r²SCAN+rVV10", "starting_structure": "a calculated one from the Alexandria database"}, "values": {"band_gap_eV": 3.36, "gap_type": "indirect", "valence_top_at": "zone-boundary point k = (0.5, 0.5, 0.5)", "conduction_bottom_at": "Γ", "least_direct_gap_eV": 3.62, "least_direct_gap_at": "zone-boundary point k = (1, 0, 0)", "band_gap_with_spin_orbit_eV": 3.3, "least_direct_gap_with_spin_orbit_eV": 3.53}, "ground_state": {"method": "r²SCAN+rVV10", "program": "dft", "energy_above_hull_meV_per_atom": 60, "band_gap_eV": 2.84, "band_gap_with_spin_orbit_eV": 2.78, "magnetic_order": "none"}, "run_times": {"this_property": ["HSE06 single point with band energies (11 atoms, 30 k-points, bands at 5 k-points): 27 s on 32 vCPUs (Intel Xeon).", "HSE06 single point with band energies (11 atoms, 15 k-points, bands at 2 k-points): 8 s on 16 vCPUs (AMD EPYC).", "HSE06+SOC single point with band energies (11 atoms, 15 k-points, bands at 2 k-points): 6.2 min on 32 vCPUs (Intel Xeon).", "Together these used 3.6 vCPU-hours."]}}